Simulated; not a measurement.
{"material": "amorphous Ni₆₅Ta₃₀B₅", "nominal_atomic_percent": {"B": 5.0, "Ni": 65.0, "Ta": 30.0}, "how_its_cells_were_made": "The learned potential PET-MAD-S 1.6 cooled 6 melts of about 100 atoms (starting temperature 4300 to 4400 K) at 120 K/ps, with its pressure corrected to DFT's, to 45% of their starting temperature, and then to 300 K in a few ps. VASP, in r²SCAN at one k-point, without spin, then relaxed each glass's atoms and volume at 0 K. So fast a quench leaves more disorder than a real glass has, and the composition may really crystallise or unmix.", "cell": "Number 1 of 6. One cell's values scatter about the glass's.", "atoms_in_the_cell": {"B": 5, "Ni": 63, "Ta": 29}, "structure": {"method": "A learned potential's quench, relaxed in r²SCAN by VASP.", "cubic_cell_side_angstrom": 10.665, "positions_angstrom": {"B": [[4.72, 5.16, 10.08], [4.62, 1.01, 10.41], [8.42, 4.67, 0.59], [10.6, 2.11, 4.75], [2.71, 4.71, 3.4]], "Ni": [[9.61, 4.48, 2.24], [6.63, 7.52, 8.19], [3.11, 7.08, 3.4], [4.48, 2.27, 6.68], [9.61, 0.25, 0.29], [6.97, 1.77, 3.62], [4.39, 4.75, 6.49], [1.78, 10.27, 5.46], [5.48, 1.64, 1.51], [1.58, 7.23, 1.37], [5.29, 3.42, 2.88], [3.36, 0.57, 1.61], [0.16, 7.19, 8.95], [10.12, 0.05, 4.7], [0.2, 5.78, 7.06], [9.39, 8.43, 4.75], [7.89, 7.34, 3.38], [6.46, 4.46, 0.05], [0.07, 4.79, 9.18], [6.3, 0.82, 5.92], [4.44, 6.23, 8.37], [9.47, 9.68, 2.49], [4.67, 5.37, 4.2], [5.5, 10.1, 2.5], [8.82, 1.09, 8.69], [10.66, 0.34, 7.04], [2.9, 8.33, 5.6], [3.26, 9.58, 3.44], [5.17, 9.48, 4.9], [7.57, 0.46, 1.49], [8.73, 3.6, 4.31], [6.1, 9.52, 7.16], [4.9, 3.62, 8.67], [10.08, 9.47, 8.82], [2.08, 9.82, 7.84], [1.04, 1.76, 1.19], [0.28, 3.76, 5.82], [2.31, 7.17, 7.65], [5.61, 10.03, 0.09], [8.75, 7.11, 6.94], [7.36, 8.8, 1.43], [3.94, 10.61, 6.61], [3.04, 2.88, 2.52], [5.37, 0.65, 8.53], [0.9, 3.42, 3.58], [1.76, 8.55, 9.85], [7.13, 8.13, 5.59], [9.97, 7.33, 2.39], [3.13, 10.48, 10.04], [9.52, 8.37, 0.2], [7.98, 6.55, 1.08], [7.11, 5.75, 5.23], [8.68, 4.36, 6.69], [1.55, 3.11, 9.84], [7.68, 2.94, 1.63], [10.32, 5.98, 0.5], [10.48, 2.77, 7.95], [8.54, 9.82, 6.72], [8.34, 3.82, 9.04], [0.96, 5.86, 3.23], [3.2, 3.4, 4.89], [3.22, 1.7, 8.65], [6.91, 2.45, 7.63]], "Ta": [[6.58, 5.11, 7.77], [1.01, 8.46, 3.75], [6.19, 3.44, 5.27], [7.04, 5.07, 2.76], [8.61, 6.35, 9.34], [3.82, 3.1, 0.15], [6.83, 1.89, 10.11], [2.12, 5.88, 5.43], [4.41, 1.14, 4.21], [1.92, 1.82, 6.43], [1.37, 4.38, 1.29], [1.6, 0.92, 3.47], [9.78, 2.8, 10.62], [8.75, 1.73, 6.09], [9.68, 5.92, 4.79], [4.93, 7.16, 6.04], [7.54, 10.1, 4.11], [5.84, 7.17, 10.57], [2.32, 4.17, 7.78], [1.05, 9.81, 1.18], [9.49, 1.59, 2.73], [2.48, 6.06, 9.93], [0.29, 8.41, 6.65], [4.24, 8.73, 8.66], [0.88, 0.79, 9.31], [7.67, 9.57, 9.44], [5.57, 7.69, 3.12], [3.66, 8.57, 1.07], [4.13, 5.51, 1.64]]}}, "density": {"method": "The volume that VASP's r²SCAN gave after the learned potential's quench.", "known_error": "Against 31 measured amorphous metals it was 3% high on average, and its root-mean-square error in a change was 9%.", "g_per_cm3": 12.3}, "resistivity": {"method": "Calculated by the Kubo–Greenwood formula, in r²SCAN without spin, by our plane-wave PAW DFT code, at 500 eV on a shifted 3×3×3 mesh. The formula's delta function is broadened to a half-width of 0.1 eV at 1/e of its height. The conductivity is averaged over the axes. The structure is VASP's relaxed one, with no thermal motion, so the temperature enters only by the Fermi function. Spin–orbit coupling, localisation beyond the cell, and a real sample's impurities, voids and surfaces are left out.", "known_error": "It narrowly missed our bar on 93 measured amorphous metals with under 40% of Mn, Fe and Co. It was about 10% low on average, and the root-mean-square error of the logarithm was 26% (32% among films), against 53% for one constant. By a split made afterwards, the 71 that are based on transition metals give 21% against 28%, with 83% of clearly different pairs in the right order, where our bar is 85%. All ten that measure over 300 µΩ cm came out at 0.4 to 0.7 of that. Only one of the 93 held nitrogen, and none was a boride or phosphide of an early transition metal.", "cautions": ["Some of these results are doubtful; see the notes after them."], "at_300_k_microohm_cm": 166.0, "at_other_broadenings_microohm_cm": {"0.05 eV": 169.0, "0.2 eV": 164.0, "0.4 eV": 160.0}, "notes_on_the_results": {"cautions": ["In this cell, Bragg reflections are stronger than in most of our glasses, and such partial order can lower the resistivity.", "Among the checked alloys that were calculated at 100 to 200 µΩ cm, one constant did as well as this method (22%), so a small difference from another such alloy may not be real."]}}, "density_of_states": {"method": "Our sums over the same levels, in r²SCAN without spin, by our plane-wave PAW DFT code, each broadened by exp(−x²/s²) with s = 0.15 eV, and counting both spins.", "known_error": "It wasn't checked against measurements. A measured Sommerfeld coefficient is larger than the bare one, by the electrons' coupling to vibrations and spins.", "at_the_fermi_level_per_ev_and_atom": 0.77}, "run_times": ["r²SCAN ground state and Kubo–Greenwood sums in our DFT code (97 atoms): 280 s on 16 vCPUs (AMD EPYC)."]}